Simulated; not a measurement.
{"formula": "RhRuO4", "space_group": "P2_1/c", "property": "magnetic ground state among collinear orders", "method": {"name": "r²SCAN", "program": "dft", "known_error": "On oxides and halides that come out as metals without a U in our tests, it told rightly whether a magnet has a net moment or is an antiferromagnet in 25 of 44, and gave moments to 32 of 38 that have no magnetic order. Its competing phases and elements may have used any of our builds. Put on one zero, their energies agreed within 0.13 meV per atom in nine of ten, but about one magnetic run in fifty ended in another state."}, "notes": ["The moments are spins alone, and a site's is that within a sphere whose radius is about 0.4 of its atom's shortest bond. That holds only a third to three quarters of a 4d or 5d ion's spin.", "Without a U, r²SCAN can turn an insulating oxide or halide with moments into a metal.", "r²SCAN can give a metal moments that are too large, or that the real one lacks, and can choose the wrong order."], "caution": "Some of these results are doubtful; see the notes after them.", "structure": {"cell": {"a": 5.452, "b": 4.483, "c": 5.468, "beta": 110.88}, "sites": [["Rh", "2a", 0, 0, 0], ["Ru", "2d", 0.5, 0, 0.5], ["O", "4e", 0.1576, 0.191, 0.3489], ["O", "4e", 0.3491, 0.698, 0.6551]], "relaxed_in": "r²SCAN", "starting_structure": "a calculated one from the Alexandria database"}, "values": {"magnetic_order": "antiferromagnetic", "kind_of_order_is_decided_in_this_method": true, "net_moment_μB_per_formula_unit": 0.0, "site_moments_μB": {"Rh": [0.05, -0.05], "Ru": [0.52, -0.52]}, "list_of_orders": [{"order": "the ground state's order (spins opposed in all of the Ru–Ru pairs at 3.53 Å and none at 5.45 Å)", "energy_meV_per_magnetic_atom": -19.9}, {"order": "spins opposed in all of the Ru–Ru pairs at 3.53 Å and all at 5.45 Å (0.4 μB on Ru)", "energy_meV_per_magnetic_atom": -10.4}, {"order": "spins opposed in half of the Ru–Ru pairs at 3.53 Å and none at 5.45 Å (0.2 μB on Ru)", "energy_meV_per_magnetic_atom": -1.4}, {"order": "no moments", "energy_meV_per_magnetic_atom": 0}]}, "ground_state": {"method": "r²SCAN", "program": "dft", "energy_above_hull_meV_per_atom": 0}, "notes_on_the_results": {"notes": ["By their coarse meshes of k-points, the list's energies can be several meV off.", "Spins are opposed in all of the Ru–Ru pairs at 3.54 Å and in none at 4.48 Å. The spins form alternating (001) layers, 2.6 Å apart.", "This is the lowest state found from ten collinear starts. The list's distances and energies, per Ru, are from rougher runs with fewer k-points, on the structure relaxed from parallel spins. With the two compared states relaxed and with the full k-points, this state lies 22 meV per Ru below the state without moments.", "The ground state leaves out spin–orbit coupling, which is strong on Ru, and can change or remove the moments, and with them the order and any gap."]}}